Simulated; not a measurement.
{"formula": "Zn2MoO4(SeO3)", "space_group": "P2_1", "property": "relaxed structure and ground state", "method": {"name": "rev-vdW-DF2", "program": "VASP 6.6.1", "in_general": "The crystal is relaxed with density functional theory in VASP, a plane-wave PAW code, using rev-vdW-DF2, a nonlocal van der Waals functional, with spin. DFT starts from a learned potential's guess (PET-MAD or PET-OMat) where that lies near the starting structure, and from the starting structure too where the guess goes far. A few collinear magnetic orders are tried wherever a moment survives, and the relaxation keeps the starting symmetry unless such an order lowers it. All this is at 0 K, for perfectly ordered crystals, without zero-point energy, spin–orbit coupling or a Hubbard U. VASP gives the energies, forces and stresses, and our own optimiser moves the atoms and the cell, with the stress corrected for the finite cutoff."}, "structure": {"cell": {"a": 5.164, "b": 8.357, "c": 7.262, "beta": 99.07}, "sites": [["Zn", "2a", 0.0309, 0, 0.2709], ["Zn", "2a", 0.4398, 0.1784, 0.9835], ["Mo", "2a", 0.4276, 0.6657, 0.4844], ["Se", "2a", 0.0357, 0.8801, 0.8806], ["O", "2a", 0.1693, 0.3458, 0.9523], ["O", "2a", 0.2052, 0.6996, 0.877], ["O", "2a", 0.2233, 0.5126, 0.5515], ["O", "2a", 0.2496, 0.8462, 0.4504], ["O", "2a", 0.2588, 0.9794, 0.0477], ["O", "2a", 0.2909, 0.1896, 0.3377], ["O", "2a", 0.4792, 0.1085, 0.7317]], "relaxed_in": "rev-vdW-DF2", "starting_structure": "a measured one from the Crystallography Open Database", "before_relaxation": {"space_group": "P2_1", "cell": {"a": 5.181, "b": 8.324, "c": 7.154, "beta": 98.41}, "sites": [["Zn", "2a", 0.0326, 0, 0.2727], ["Zn", "2a", 0.4387, 0.1808, 0.9939], ["Mo", "2a", 0.4259, 0.6681, 0.4849], ["Se", "2a", 0.0429, 0.8792, 0.8822], ["O", "2a", 0.1622, 0.3446, 0.9532], ["O", "2a", 0.2018, 0.6987, 0.8757], ["O", "2a", 0.2207, 0.5145, 0.5447], ["O", "2a", 0.2507, 0.8475, 0.4551], ["O", "2a", 0.2667, 0.9731, 0.0444], ["O", "2a", 0.304, 0.1872, 0.3297], ["O", "2a", 0.4735, 0.1173, 0.7305]]}}, "values": {"volume_Å3_per_atom": 14.07, "density_g_per_cm3": 4.48, "formation_energy_eV_per_atom": -1.575, "band_gap_eV": 3.63, "least_direct_gap_eV": 3.63, "magnetic_order": "none"}, "measured": ["Measured at 293 K: a = 5.181 Å, b = 8.324 Å, c = 7.154 Å and β = 98.41° (Nguyen et al., Inorganic Chemistry, 2011; COD 4325286). The relaxed volume is 1.4% larger. In the measured cell, the relaxed fractional coordinates put every atom within 0.10 Å of its measured place."], "notes_on_the_results": {"notes": ["Relaxed Zn₂MoO₄(SeO₃): space group P2_1, 22 atoms in the primitive cell, 14.07 Å³ per atom, 4.48 g/cm³", "Neighbours: Zn1 has 6 O at 1.98 to 2.24 Å [ZnO₆ octahedron, uneven bonds, angles 69 to 106°]. Zn2 has 4 O (3 at 1.96 and 1 at 2.00 Å) [ZnO₄, with angles of 95, 106, 113 and 126°]. Mo has 4 O at 1.76 to 1.80 Å [MoO₄ tetrahedron]. Se has 3 O (2 at 1.75 and 1 at 1.76 Å) [SeO₃ trigonal pyramid]. O1 and O5 have 1 Se at 1.75 to 1.76 Å and 2 Zn at 1.96 to 2.20 Å. O2 has 1 Se at 1.75 Å and 2 Zn at 1.96 and 2.24 Å. O3, O4, O6 and O7 have 1 Mo at 1.76 to 1.80 Å and 1 Zn at 1.96 to 2.08 Å (Mo–O–Zn 120 to 148°). The shortest Zn–Mo distance is 3.37 Å and Zn–Zn 3.53 Å.", "Formation energy: −1.575 eV per atom, from hcp Zn (space group P6_3/mmc), bcc Mo (space group Im-3m), trigonal Se (space group P3_121) and O₂ molecules.", "Magnetism: no moments survive from a start with parallel spins.", "Band gap (rev-vdW-DF2): 3.63 eV, direct, at Γ. The valence bands are as high at a point near k = (0.07, 0.06, 0.14), to within 0.01 eV. Here k is in the reciprocal axes of the conventional cell."]}, "run_times": {"this_calculation": ["The learned potential PET-MAD, first guess at the structure, which DFT may not use (22 atoms): 18 s on 4 vCPUs (AMD EPYC).", "VASP, rev-vdW-DF2 single point, 2 runs (22 atoms): 75 s (20 k-points, spin-polarised, light settings) and 1.7 min (72 k-points) on 32 vCPUs (AMD EPYC).", "The learned potential PET-OMat, finite-difference Hessian to precondition DFT's relaxation (22 atoms): 12 s on 4 vCPUs (AMD EPYC).", "VASP, rev-vdW-DF2 relaxation (22 atoms, 20 k-points, 4 steps): 3.1 min on 32 vCPUs (AMD EPYC).", "VASP, rev-vdW-DF2 single point with band energies (22 atoms, 36 k-points, bands at 110 k-points): 3.8 min on 32 vCPUs (AMD EPYC).", "Together these used 5.3 vCPU-hours."]}}